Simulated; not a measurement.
{"formula": "Mg2Rh3Te", "space_group": "P-3m1", "property": "surface energy and work function", "of": {"face": "(0 0 0 1)", "terminations": ["Rh, with Te at 0.84 Å beneath it as cut", "Mg, with Rh at 0.80 Å beneath it as cut"]}, "method": {"name": "r²SCAN on a slab", "program": "dft", "known_error": "In our r²SCAN tests, work functions were 0.2 eV too low on average and up to 0.7 (37 faces of 16 crystals), and five elements' mean surface energies within 21% of measurement; compounds' are untested."}, "notes": ["The surface stress is rough: in our test on one face of a metal, it went from 0.8 to 1.9 N/m with the mesh and the thickness.", "The moments are sizes, for each element's outermost atoms, however deep those lie. Each is within a sphere whose radius is about 0.4 of its atom's shortest bond, so a change in that bond at the face changes the value by that alone.", "The cut breaks 29.0 Mg–Rh (2.67 to 2.79 Å), 17.4 Mg–Te (3.21 Å), 17.4 Rh–Rh (3.18 Å) and 5.8 Rh–Te (2.70 Å) bonds per nm², for the two new faces together.", "The slab's two sides differ, so its energy and stress are their means, and any pair of numbers is in the order of the terminations.", "The slab is bare and stoichiometric. A learned potential (PET-OMat) chose its cut and starting positions, from which r²SCAN relaxed it, with its middle held. A reconstruction may have been missed, and no other thickness was tried.", "The values leave out spin–orbit coupling.", "The remaining notes are on the crystal's structure and ground state.", "The magnetic orders were compared without spin–orbit coupling, which is strong on Rh, and can change which is lowest."], "caution": "Some of these results are doubtful; see the notes after them.", "structure": {"cell": {"a": 4.464, "c": 5.409}, "sites": [["Mg", "2d", "1/3", "2/3", 0.1478], ["Rh", "1a", 0, 0, 0], ["Rh", "2d", "1/3", "2/3", 0.6549], ["Te", "1b", 0, 0, 0.5]], "relaxed_in": "r²SCAN", "starting_structure": "a calculated one from the Open Quantum Materials Database", "slab": {"atoms": 12, "thickness_A": 10.8, "surface_cell": {"a": 4.46, "b": 4.46, "gamma": 120.0}}}, "values": {"mean_surface_energy_J_per_m2": 1.11, "work_function_eV": [4.24, 3.51], "mean_tensile_surface_stress_averaged_over_directions_N_per_m": 1.5, "outer_atoms_move_out_from_slab_middle_A": [{"Rh": -0.31}, {"Mg": 0.04}], "moment_within_spheres_of_topmost_atoms_μB": [{"Rh": 0.0}, {"Rh": 0.05}], "their_moment_within_spheres_in_the_crystal_μB": [{"Rh": 0.33}, {"Rh": 0.29}]}, "ground_state": {"method": "r²SCAN", "program": "dft", "energy_above_hull_meV_per_atom": 81, "magnetic_order": "ferromagnetic"}, "notes_on_the_results": {"notes": ["The slab loses the crystal's weak moments, of up to 0.33 μB, so its energy is counted from the crystal without them. A run can lose moments even where they would lower its energy, so a slab with moments may be lower.", "Another cut of this face gives 1.12 J/m².", "The remaining notes are on the crystal's structure and ground state.", "DFT often gives a metal weak moments that the real one lacks, so this one's may not be real."]}, "run_times": {"this_property": ["The learned potential PET-OMat, first guess at the structure, which DFT may not use (6 atoms): 8 s on 4 vCPUs (AMD EPYC).", "The learned potential PET-OMat, screening and relaxations of candidate slabs, 3 runs (at most 96 atoms): from 27 s (1 face) to 2.5 min (14 faces) on 16 vCPUs, summing to 3.4 min.", "r²SCAN relaxation in a fixed cell, 10 runs (spin-polarised, cell with vacuum): from 15 s (12 atoms, 81 k-points, 4 steps) to 3.6 min (36 atoms, 35 k-points, 6 steps) on 16 vCPUs (AMD EPYC), summing to 12 min.", "r²SCAN single point, 11 runs: from 10 s (6 atoms, 2,028 k-points, spin-polarised) to 2.1 min (12 atoms, 1,190 k-points, spin-polarised) on 16 vCPUs, summing to 9.3 min.", "r²SCAN single point, 3 runs (6 atoms): from 16 s (2,028 k-points) to 1.8 min (2,210 k-points) on 4 vCPUs, summing to 3.6 min.", "Together these used 6.9 vCPU-hours.", "These runs were for 5 cuts of its faces together."]}}